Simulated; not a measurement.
{"formula": "Zn0.75Mg0.25V2O4", "space_group": "I4_1/a", "property": "random alloy", "of": {"alloy": "Zn1-xMgxV2O4", "x": 0.25}, "method": {"name": "r²SCAN+U (U = 1 eV on V) on a special quasirandom cell of 112 atoms, at 0 K and without the entropy of mixing; the gap is HSE06's without spin–orbit coupling, from that cell's highest filled level to its lowest empty one", "program": "The DFT code, and icet 4.0 for the arrangement", "known_error": "In our tests on seven magnetic oxides of Ti or V, HSE06's gap was 0.9 to 2.2 eV wider than the measured one."}, "notes": ["The gap is that of one small arrangement, whose outermost levels may lie on a few atoms, so it can differ in a larger cell.", "In our tests two codes' mixing energies differed by up to 1.3 meV per atom, which here would be 0.05 eV in the interaction parameter.", "r²SCAN+U can choose the wrong magnetic order for an end member, or give one to a crystal that really has none.", "The cell holds only 4 Mg atoms, so it is a rough stand-in for a random alloy.", "The distances are means over each shared site's 4 nearest atoms.", "The formation energy is relative to hcp Zn, hcp Mg, V's fitted energy and O₂'s fitted energy."], "values": {"band_gap_eV": 2.78, "mixing_energy_meV_per_atom": -0.3, "interaction_parameter_eV_per_shared_site": -0.012, "formation_energy_eV_per_atom": -2.43, "net_spin_moment_μB_per_atom": 0.0, "mean_sizes_of_spin_moments_in_atomic_spheres_μB": {"V": 1.5}, "density_g_per_cm3": 4.93, "volume_Å3_per_atom": 10.64, "volume_above_vegards_law_percent": 0.0, "mean_nearest_neighbour_distances_Å": {"Zn–O": 1.97, "Mg–O": 1.97}}, "structure": {"origin_choice": 2, "cell": {"a": 5.981, "c": 8.332}, "sites": [[{"Zn": 0.75, "Mg": 0.25}, "4a", 0, 0.25, 0.125], ["V", "8d", 0, 0, 0.5], ["O", "16f", 0.0078, 0.0194, 0.7397]], "relaxed_in": "r²SCAN+U", "starting_structure": "one between the relaxed ZnV2O4 and MgV2O4, both begun in the structure of ZnV2O4, which is a measured one from the Crystallography Open Database"}, "ground_state": {"method": "r²SCAN+U", "program": "dft", "energy_above_hull_meV_per_atom": 0}, "notes_on_the_results": {"notes": ["The cell's spins were started in the antiferromagnetic order that was found for ZnV2O4, with its ions' orbitals filled as in the end members. No other start was tried, so a lower state may exist, and a real alloy's spins may be disordered. The mixing energy is taken from each end member's own lowest state, which for MgV2O4 is antiferromagnetic.", "The structure is the supercell's average, in ZnV2O4's symmetry, and the atoms lie up to 0.01 Å from its sites. A learned potential took the relaxation's first steps, and DFT finished it."]}, "run_times": {"this_property": ["r²SCAN+U single point (14 atoms, 4×4×4 k-mesh, spin-polarised): 6 s on 4 vCPUs (AMD EPYC 9R45).", "r²SCAN+U search for the lowest filling of the orbitals, 6 runs (spin-polarised, light settings): from 15 s to 10 min (both of those: 28 atoms, 8 k-points) on 4 vCPUs (Intel Xeon), summing to 23 min.", "r²SCAN+U single point, 15 runs: from 5 s (14 atoms, 4×4×4 k-mesh, light settings) to 64 s (14 atoms, 4×4×4 k-mesh, spin-polarised) on 4 vCPUs, summing to 6.3 min.", "r²SCAN+U single point (28 atoms, 32 k-points, spin-polarised, light settings): 12 s on 16 vCPUs (AMD EPYC).", "r²SCAN+U relaxation, 3 runs (14 atoms, 5×5×5 k-mesh, spin-polarised): from 17 s (3 steps) to 49 s (10 steps) on 4 vCPUs (Intel Xeon), summing to 1.8 min.", "r²SCAN+U relaxation, 2 runs (spin-polarised, 2 steps): 4 s (14 atoms, 288 k-points) and 4 s (28 atoms, 150 k-points) on one H100 GPU.", "r²SCAN+U relaxation (28 atoms, 36 k-points, spin-polarised, 9 steps): 30 s on 16 vCPUs (Intel Xeon).", "r²SCAN+U single point with band energies, 3 runs (28 atoms, 150 k-points, spin-polarised): from 41 s (bands at 10 k-points) to 87 s (bands at 54 k-points) on 4 vCPUs (AMD EPYC 9R45), summing to 2.9 min.", "The learned potential PET-OMat, first guess at the structure, which DFT may not use (28 atoms): 9 s on 4 vCPUs (AMD EPYC).", "r²SCAN+U single point, 11 runs (28 atoms): from 18 s (36 k-points, light settings) to 90 s (36 k-points, spin-polarised) on 4 vCPUs (Intel Xeon), summing to 9.8 min.", "r²SCAN+U single point, 18 runs (spin-polarised): from 6 s (28 atoms, 36 k-points, light settings) to 17 min (112 atoms, 60 k-points) on 16 vCPUs, summing to 24 min.", "r²SCAN+U relaxation, 6 runs (spin-polarised): from 27 s (28 atoms, 36 k-points, 6 steps) to 12 min (112 atoms, 12 k-points, 7 steps) on 16 vCPUs (Intel Xeon), summing to 15 min.", "r²SCAN+U single point with band energies, 5 runs (spin-polarised): from 31 s (28 atoms, 150 k-points, bands at 25 k-points) to 35 min (112 atoms, 60 k-points, bands at 49 k-points) on 16 vCPUs (Intel Xeon), summing to 73 min.", "The learned potential PET-OMat, relaxations of the shaken end members, with the choice of their supercell (112 atoms): 62 s on 4 vCPUs (AMD EPYC).", "icet and the learned potential PET-OMat, search for a special quasirandom structure, and its relaxation to start DFT from (112 atoms): 46 s on 4 vCPUs (AMD EPYC).", "HSE06 single point with band energies (112 atoms, 4 k-points, bands at 2 k-points, spin-polarised): 8.2 min on 32 vCPUs (Intel Xeon).", "Together these used 37 vCPU-hours and 8 s of an H100.", "Its runs, timed or not, include those on its pure end members."]}}